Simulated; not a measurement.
{"formula": "SrY2O4", "space_group": "Fd-3m", "property": "self-trapping of a carrier as a small polaron", "of": {"carrier": "electron"}, "method": {"name": "r²SCAN supercell at one k-point, searched from several distortions in PBEsol, with the carrier's self-interaction avoided by taking its energy from an orbital of the distorted, neutral cell and its forces from a run with a twentieth of it, and corrected for the cell's size", "program": "VASP 6.6.1, with our DFT code for the permittivities, and pydefect 0.10.1 for the correction", "known_error": "In 34 cases in oxides and halides, of which only three were free holes, it agreed with measurement on whether a carrier traps itself."}, "notes": ["A starting distortion around a single atom was calculated for Y, and for no other element.", "The remaining notes are on the crystal's structure and ground state.", "The gap in r²SCAN is typically 20 to 30% too narrow, by our tests."], "structure": {"origin_choice": 2, "cell": {"a": 9.78}, "sites": [["Sr", "8a", 0.125, 0.125, 0.125], ["Y", "16d", 0.5, 0.5, 0.5], ["O", "32e", 0.2669, 0.2669, 0.2669]], "relaxed_in": "r²SCAN", "starting_structure": "a calculated one from the Open Quantum Materials Database"}, "values": {"trapping_energy_eV": 0.0}, "ground_state": {"method": "r²SCAN", "program": "our DFT code", "energy_above_hull_meV_per_atom": 26, "magnetic_order": "none"}, "notes_on_the_results": {"notes": ["The supercell has 56 atoms, and its images lie 9.8 Å apart. In that cell, at one mean-value k-point, away from Γ, VASP relaxed two starting distortions with PBEsol, in which none bound the electron, and then the likeliest of them with r²SCAN. In r²SCAN, at that k-point, the undistorted cell's lowest empty orbital is 47% on O, 45% on Y and 8% on Sr, counting only what lies within spheres about the atoms, which would miss much of it if it is s-like.", "No self-trapped electron was found. Held on a single Y (one with 6 O neighbours), it costs 0.41 eV more than a free electron at the conduction-band bottom, and is on the verge of spreading out. So the trapping energy is given as 0. A large polaron, wider than the cell, isn't ruled out.", "The remaining notes are on the crystal's structure and ground state.", "The crystal lies 26 meV per atom above another structure of this formula, a measured one (COD 2002282) in space group Pnma."]}, "run_times": {"this_property": ["Our DFT code, r²SCAN single point (14 atoms, 4×4×4 k-mesh): 7 s on 4 vCPUs (AMD EPYC).", "Our DFT code, r²SCAN DFPT Γ-point phonons, permittivity and Born charges with their ground state (14 atoms, 4×4×4 k-mesh, further k-points of its own for the field's response): 29 s on 16 vCPUs (AMD EPYC).", "pydefect, finite-size charge corrections: 3 s on 4 vCPUs (Intel Xeon)."]}}